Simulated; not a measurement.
{"formula": "Sr6Pd2O", "space_group": "P2_1/c", "property": "electric field gradients and quadrupole couplings", "method": {"name": "r²SCAN", "program": "dft", "known_error": "In our tests on 74 crystals, 83 quadrupole couplings of various elements lay typically 10% from the measured ones, and within 25% four times in five, though small ones can be far off."}, "notes": ["The gradients are for atoms at rest. Vzz is the tensor's principal value of largest size. A coupling is the size of eQVzz/h, for the isotope's tabulated quadrupole moment Q (Stone, IAEA, INDC(NDS)-0833, 2021). A site's number counts its element's sites in the structure's order."], "caution": "Some of these results are doubtful; see the notes after them.", "structure": {"cell": {"a": 7.082, "b": 7.94, "c": 12.343, "beta": 123.63}, "sites": [["Sr", "4e", 0.1068, 0.0397, 0.2344], ["Sr", "4e", 0.2233, 0.6959, 0.0655], ["Sr", "4e", 0.3637, 0.1604, 0.0609], ["Pd", "4e", 0.2948, 0.1081, 0.7556], ["O", "2a", 0, 0, 0]], "relaxed_in": "r²SCAN", "starting_structure": "a calculated one from the Alexandria database"}, "values": {"sites": {"Sr1": {"Vzz_1e21_V_per_m2": 4.87, "asymmetry": 0.81, "isotope": "87Sr", "quadrupole_coupling_size_MHz": 35.9, "highest_NQR_line_MHz": 5.66}, "Sr2": {"Vzz_1e21_V_per_m2": 5.08, "asymmetry": 0.58, "isotope": "87Sr", "quadrupole_coupling_size_MHz": 37.4, "highest_NQR_line_MHz": 6.07}, "Sr3": {"Vzz_1e21_V_per_m2": 3.71, "asymmetry": 0.97, "isotope": "87Sr", "quadrupole_coupling_size_MHz": 27.3, "highest_NQR_line_MHz": 4.19}, "Pd": {"Vzz_1e21_V_per_m2": null}, "O": {"Vzz_1e21_V_per_m2": 1.68, "asymmetry": 0.45, "Vzz_axis": "towards a neighbouring Sr", "isotope": "17O", "quadrupole_coupling_size_MHz": 1.04, "highest_NQR_line_MHz": 0.3}}}, "ground_state": {"method": "r²SCAN", "program": "dft", "energy_above_hull_meV_per_atom": 57, "magnetic_order": "none"}, "notes_on_the_results": {"notes": ["In 10²¹ V/m², Vzz comes out as +4.43 (asymmetry 0.47) at Pd. That isn't given as a value, since it's what is left of large parts that cancel, on which our codes have disagreed.", "By Löwdin's projections, O's p orbital along the axis of Vzz holds 1.66 electrons, and the two across it 1.69 each on average. These counts move charge from anions to cations, so they compare only between sites with like neighbours, and to about 0.03 electron. In our tests an imbalance of under 0.2 electron followed the gradient poorly.", "At Sr1, Sr2 and Sr3, a coarser mesh of k-points may change the gradient by up to a quarter, or by 0.04 × 10²¹ V/m² where it is small.", "Where the asymmetry is near 1, Vzz's sign and axis say little."]}, "run_times": {"this_property": ["r²SCAN single point with electric field gradients, 2 runs (18 atoms): 22 s (336 k-points) and 35 s (160 k-points) on 16 vCPUs.", "r²SCAN single point (18 atoms, 160 k-points): 44 s on 16 vCPUs (Intel Xeon).", "Together these used 27 vCPU-minutes."]}}